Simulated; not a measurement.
{"formula": "Cd2Ru(CN)6", "space_group": "P-31m", "property": "band gap", "method": {"name": "HSE06, without phonons or spin–orbit coupling, but for the values that name the coupling", "program": "dft"}, "notes": ["If this gap lies between the filled and the empty d levels of Ru, excitations within that shell can absorb light far below it."], "values": {"band_gap_eV": 4.04, "gap_type": "direct", "valence_top_at": "Γ", "conduction_bottom_at": "Γ", "least_direct_gap_eV": 4.04, "band_gap_with_spin_orbit_eV": 3.98}, "structure": {"cell": {"a": 6.355, "c": 6.623}, "sites": [["Cd", "2c", "1/3", "2/3", 0], ["Ru", "1b", 0, 0, 0.5], ["C", "6k", 0.2494, 0, 0.3155], ["N", "6k", 0.3846, 0, 0.1949]], "relaxed_in": "r²SCAN", "starting_structure": "a calculated one from the Open Quantum Materials Database"}, "ground_state": {"method": "r²SCAN", "program": "dft", "energy_above_hull_meV_per_atom": 133, "band_gap_eV": 3.17, "magnetic_order": "none"}, "notes_on_the_results": {"notes": ["The gap with spin–orbit coupling is HSE06's, less the 0.06 eV that the coupling takes from the gap in r²SCAN on this structure."], "on_the_method": {"known_error": "In our tests on 13 compounds of Ru, Rh or Os without moments, to which it gave under 2.3 eV, HSE06's gap was always wider than the measured one, by 0.35 eV on average."}}, "run_times": {"this_property": ["HSE06 single point with band energies (15 atoms, 3×3×3 k-mesh, bands at 5 k-points): 17 s on 16 vCPUs (AMD EPYC).", "r²SCAN+SOC single point with band energies (15 atoms, 4×4×4 k-mesh, with a search for the band edges over many further k-points): 9 s on 16 vCPUs (AMD EPYC).", "Together these used 6.9 vCPU-minutes.", "Of these, the runs added for a study of the band edges with spin–orbit coupling (methods run: r²SCAN+SOC) used 2.4 vCPU-minutes.", "A calculation may also rest on runs that weren't added for it."]}}